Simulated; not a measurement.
{"formula": "CaCoAgGe", "space_group": "P4/nmm", "property": "electric field gradients and quadrupole couplings", "method": {"name": "r²SCAN", "program": "dft", "known_error": "In our tests on 74 crystals, none a known magnet or with a U, 83 quadrupole couplings lay typically 10% from the measured ones, but small ones can be far off, and in four salts with nearly degenerate d orbitals Fe's Mössbauer splittings were mostly 1.6 to 3 times too large."}, "notes": ["The gradients are for atoms at rest. Vzz is the tensor's principal value of largest size. A coupling is the size of eQVzz/h, for the isotope's tabulated quadrupole moment Q (Stone, IAEA, INDC(NDS)-0833, 2021).", "The gradients are those of the magnetic state, whose order, uneven filling of the orbitals or slight distortion can give a site a gradient or an asymmetry that the structure's symmetry forbids. Where it makes a site's atoms differ, the largest is given. An NQR line leaves out the hyperfine field of that order, which would split it.", "The remaining notes are on the crystal's structure and ground state.", "r²SCAN puts the magnetic metals Cr, Fe and Co too low in energy beside many of their compounds, so one that has been made can seem unstable, most of all where that element is among its competing phases."], "caution": "Some of these results are doubtful; see the notes after them.", "values": {"sites": {"Ca": {"Vzz_1e21_V_per_m2": -1.5, "asymmetry": 0.0, "isotope": "43Ca", "quadrupole_coupling_size_MHz": 1.48, "highest_NQR_line_MHz": 0.317}, "Co": {"Vzz_1e21_V_per_m2": -1.57, "asymmetry": 0.0, "Vzz_axis": "along c", "isotope": "59Co", "quadrupole_coupling_size_MHz": 16.0, "highest_NQR_line_MHz": 3.42}, "Ag": {"Vzz_1e21_V_per_m2": 12.9, "asymmetry": 0.0}, "Ge": {"Vzz_1e21_V_per_m2": 3.42, "asymmetry": 0.0, "isotope": "73Ge", "quadrupole_coupling_size_MHz": 16.2, "highest_NQR_line_MHz": 2.7}}}, "structure": {"origin_choice": 2, "cell": {"a": 3.901, "c": 10.22}, "sites": [["Ca", "2c", 0.25, 0.25, 0.2471], ["Co", "2a", 0.75, 0.25, 0], ["Ag", "2b", 0.75, 0.25, 0.5], ["Ge", "2c", 0.25, 0.25, 0.8785]], "relaxed_in": "r²SCAN", "starting_structure": "a calculated one from the Alexandria database"}, "ground_state": {"method": "r²SCAN", "program": "dft", "energy_above_hull_meV_per_atom": 130, "magnetic_order": "antiferromagnetic", "kind_of_order_is_decided_in_this_method": false}, "notes_on_the_results": {"notes": ["By Löwdin's projections, Co's d orbitals hold 7.99 electrons, and dxy + dx²−y² − (dxz + dyz)/2 − dz² is −0.18, with z along the axis of Vzz. These counts move charge from anions to cations, so they compare only between sites with like neighbours, and to about 0.03 electron. A positive imbalance makes Vzz more positive, but uneven p orbitals, which aren't counted, often outweigh it.", "At Ca, Ag and Ge, a coarser mesh of k-points may change the gradient by up to a quarter, or by 0.04 × 10²¹ V/m² where it is small.", "The remaining notes are on the crystal's structure and ground state.", "The magnetic order is undecided, since the lowest states are too close to rank with confidence. DFT often gives a metal weak moments that the real one lacks, so this one's may not be real."]}, "run_times": {"this_property": ["r²SCAN single point with electric field gradients, 2 runs (8 atoms, spin-polarised): 68 s (1,152 k-points) and 3.4 min (2,560 k-points) on 16 vCPUs.", "r²SCAN single point (8 atoms, 588 k-points, spin-polarised): 2.1 min on 4 vCPUs (AMD EPYC).", "Together these used 81 vCPU-minutes."]}}